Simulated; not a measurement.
{"formula": "Zr11Co4Cu9", "space_group": "Cmmm", "property": "orbital make-up of the electronic states", "method": {"name": "r²SCAN, with Löwdin's projections of the states", "program": "our DFT code", "known_error": "In our tests on 61 crystals, our DFT code and VASP agreed within 0.05 eV on a centre and 1 point on a share nine times in ten, but another choice of orbitals often changes a share by 10 to 60% of itself, and typically moves a centre by 0.1 eV, or by 0.3 for an early metal's d and 0.7 for a metal's p."}, "notes": ["Our DFT code projects the states on free atoms' orbitals, made orthogonal by Löwdin's method, and our own script averages over energy, so counts and shares are approximate.", "A shell's centre is the mean energy of the middle 80% of its filled states, over all its element's atoms, and its marks are the means around their 10% and 90% points. Its count includes its share of the bonds, so a formally empty shell has one too.", "Energies are from the Fermi level, and states are counted down to −12 eV, or −17 for Zr 4d. A shell may have gaps between its marks, so its centre is a mean and needn't be a level. Weight in a distant band can pull a mark far out, and the centre too.", "Densities of states are of both spins, and are converged to about 5%, except beside narrow peaks and in dips. Those at the Fermi level are averaged over about 0.1 eV, so beside a steep edge they take in its tail.", "The rest of the states lies in shells that aren't named, such as most elements' outer s, or in no orbital, as between the atoms. Most metals' empty p shells aren't projected on, so their neighbours' counts and shares take in part of that weight.", "The remaining notes are on the crystal's structure and ground state.", "r²SCAN puts the magnetic metals Cr, Fe and Co too low in energy beside many of their compounds, so one that has been made can seem unstable, most of all where that element is among its competing phases.", "r²SCAN can give a metal moments that are too large, or that the real one lacks, and can choose the wrong order."], "caution": "The crystal's structure or ground state is in some doubt; see the notes after the results.", "values": {"filled_shells": {"Zr 4d": {"electrons_per_atom": 3.2, "centre_eV": -2.09, "lower_mark_eV": -4.3, "upper_mark_eV": -0.3}, "Co 3d": {"electrons_per_atom": 7.9, "centre_eV": -1.9, "lower_mark_eV": -3.3, "upper_mark_eV": -0.8}, "Cu 3d": {"electrons_per_atom": 9.7, "centre_eV": -3.2, "lower_mark_eV": -3.9, "upper_mark_eV": -2.2}}, "states_at_the_fermi_level_per_eV_per_atom": 0.77, "mean_states_per_eV_per_atom_in_ranges_from_the_fermi_level": {"−1.5 to 0 eV": 0.87, "−0.3 to 0 eV": 0.8, "0 to 0.3 eV": 0.66, "0 to 1.5 eV": 0.67}, "shares_at_the_fermi_level_percent": {"Zr 4d": 59, "Co 3d": 14, "Cu 3d": 7, "the rest": 20}, "states_at_the_fermi_level_per_eV_per_atom_of_its_element": {"Zr 4d": 1.0, "Co 3d": 0.65, "Cu 3d": 0.13}}, "structure": {"cell": {"a": 12.719, "b": 19.414, "c": 3.203}, "sites": [["Zr", "2a", 0, 0, 0], ["Zr", "4g", 0.2998, 0, 0], ["Zr", "4i", 0, 0.1669, 0], ["Zr", "4i", 0, 0.3694, 0], ["Zr", "8p", 0.2371, 0.1696, 0], ["Co", "8q", 0.1519, 0.4002, 0.5], ["Cu", "2c", 0.5, 0, 0.5], ["Cu", "8q", 0.105, 0.267, 0.5], ["Cu", "8q", 0.1432, 0.0683, 0.5]], "relaxed_in": "r²SCAN", "starting_structure": "a calculated one from the Alexandria database"}, "ground_state": {"method": "r²SCAN", "program": "our DFT code", "energy_above_hull_meV_per_atom": 66, "magnetic_order": "ferromagnetic", "kind_of_order_is_decided_in_this_method": false}, "notes_on_the_results": {"notes": ["Within 1.5 eV of the Fermi level the density of states, per eV and atom and averaged over about 0.1 eV, is highest (1.21) at the lower end of that range. Within 1.5 eV of the Fermi level it is lowest (0.58) at +0.65 eV.", "The remaining notes are on the crystal's structure and ground state.", "The magnetic order is undecided, since the lowest states are too close to rank with confidence."]}, "run_times": {"this_property": ["Our DFT code, r²SCAN single point with density of states (24 atoms, 176 k-points, 980-point k-mesh for the density of states, spin-polarised): 8.9 min on 16 vCPUs (Intel Xeon)."]}}